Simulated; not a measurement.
{"formula": "HfRh6SiP3", "space_group": "P-6", "property": "plasma frequency and Fermi velocity", "method": {"name": "r²SCAN", "program": "The DFT code and BoltzTraP2 26.3.1", "known_error": "In our tests on 28 metals, its plasma frequencies missed the measured ones by 13% in the median and were mostly too high, most of all in the magnets Fe and FeSn, at 1.7 and 2.6 times the measured."}, "notes": ["BoltzTraP2 interpolated the bands from 377 irreducible k-points. The sums over the Fermi surface are at 300 K, without spin–orbit coupling. The plasma frequency is Drude's, unscreened. All electrons are taken to have one mean free path λ, which isn't calculated. Correlations that make electrons heavier are left out."], "structure": {"cell": {"a": 6.969, "c": 3.685}, "sites": [["Hf", "1a", 0, 0, 0], ["Rh", "3j", 0.4907, 0.0696, 0], ["Rh", "3k", 0.1695, 0.7846, 0.5], ["Si", "1c", "1/3", "2/3", 0], ["P", "3k", 0.367, 0.1709, 0.5]], "relaxed_in": "r²SCAN", "starting_structure": "a calculated one, made by putting other elements into a structure from the Materials Project or the Crystallography Open Database and relaxing it with the learned potential PET-OMat"}, "values": {"plasma_frequency_eV": 2.13, "rms_fermi_velocity_1e5_m_per_s": 3.05, "resistivity_times_mean_free_path_1e-16_ohm_m2": 34.1, "lowest_plasma_frequency_eV": 1.58, "highest_plasma_frequency_eV": 2.93, "resistivity_times_mean_free_path_along_best_axis_1e-16_ohm_m2": 18.9, "resistivity_times_mean_free_path_along_worst_axis_1e-16_ohm_m2": 57.0}, "ground_state": {"method": "r²SCAN", "program": "dft", "energy_above_hull_meV_per_atom": 53, "magnetic_order": "none"}, "notes_on_the_results": {"notes": ["The plasma frequency is 1.58 eV in the ab plane and 2.93 along c, with a root mean square of 2.13. On their own k-mesh, these sums have 0.26 states per eV and atom at the Fermi level.", "The resistivity times λ is 57.0 × 10⁻¹⁶ Ω m² in the ab plane and 18.9 along c, with a harmonic mean of 34.1."]}, "run_times": {"this_property": ["r²SCAN single point with band energies (11 atoms, 396 k-points, bands at 63 k-points): 27 s on 4 vCPUs (AMD EPYC).", "r²SCAN single point with band energies, 4 runs (11 atoms, 396 k-points): from 17 s (bands at 180 k-points) to 27 s (bands at 320 k-points) on 16 vCPUs (AMD EPYC), summing to 88 s.", "BoltzTraP2, band interpolation and Boltzmann transport, 3 runs (11 atoms, 4 bands): from 3 s (63 irreducible k-points) to 4 s (377 irreducible k-points) on 4 vCPUs (AMD EPYC), summing to 10 s.", "Together these used 26 vCPU-minutes."]}}